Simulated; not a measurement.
{"formula": "In5SnSb3Te", "space_group": "P1", "property": "dielectric response", "method": {"name": "r²SCAN perturbation theory for the field, and r²SCAN+rVV10 finite displacements for the vibrations, at 0 K", "program": "dft", "known_error": "In our tests against measurements, in r²SCAN, electronic permittivities were typically 5% off (81 crystals)."}, "notes": ["The remaining notes are on the crystal's structure and ground state.", "Without spin–orbit coupling, a narrow gap in r²SCAN+rVV10 of a compound of Sb, Te, Hg or Tl can be too wide as well as too narrow."], "caution": "Some of these results are doubtful; see the notes after them.", "structure": {"cell": {"a": 6.549, "b": 8.034, "c": 8.017, "alpha": 80.25, "beta": 65.87, "gamma": 65.92}, "sites": [["In", "1a", 0, 0, 0], ["In", "1a", 0.1793, 0.4049, 0.201], ["In", "1a", 0.3926, 0.8074, 0.385], ["In", "1a", 0.602, 0.1951, 0.5753], ["In", "1a", 0.7985, 0.6151, 0.7836], ["Sn", "1a", 0.0499, 0.1037, 0.2897], ["Sb", "1a", 0.2497, 0.5044, 0.49], ["Sb", "1a", 0.4368, 0.9036, 0.6896], ["Sb", "1a", 0.8452, 0.704, 0.0877], ["Te", "1a", 0.642, 0.3071, 0.8876]], "relaxed_in": "r²SCAN+rVV10", "starting_structure": "a calculated one from the Materials Project"}, "values": {"static_permittivity": null, "electronic_permittivity": null, "ionic_permittivity": null, "refractive_index": null, "principal_refractive_indices": null, "birefringence": null, "reflectance_below_the_gap": null, "electronic_polarisability_Å3_per_formula_unit": null, "static_permittivity_tensor": null, "electronic_permittivity_tensor": null, "born_charges_e": null, "infrared_active_frequencies_cm-1": null, "permittivity_that_each_adds": null, "other_optical_frequencies_cm-1": null, "highest_polar_longitudinal_frequency_cm-1": null}, "ground_state": {"method": "r²SCAN+rVV10", "program": "dft", "energy_above_hull_meV_per_atom": 10, "magnetic_order": "none"}, "notes_on_the_results": {"notes": ["The numbers that follow are only as calculated, and are too unsure to count as results. In r²SCAN+rVV10 the gap is only 0.08 eV, under our limit of 0.1 eV, below which the response to a field may not be converged.", "Electronic permittivity ε∞, with the ions held: principal values of 16.22, 16.59 and 17.39, with a mean of 16.73. Well below the gap and above the vibrations, the mean gives a refractive index of 4.091, and the birefringence is 0.143. The least direct gap is only 0.08 eV in r²SCAN, whose gaps are usually too narrow, so the electronic permittivity and the figures that follow from it may be too large. In our tests r²SCAN's ε∞ was 7% above measurement in GaAs, but 29% in Cu₂O, whose band edge has d states.", "Born charges in e, as means over directions, with their range over an element's sites: In +1.96 to +2.46, Sn −0.78, Sb −2.30 to −2.25, Te −3.41.", "Static permittivity, with the ions free and the cell held: principal values of 18.7, 19.2 and 20.1, with a mean of 19.3. Of the 2.61 that the ions add to the mean permittivity, 0.26 comes from the vibration at 173 cm⁻¹ (kinetic energy 49% Sb and 48% In), 0.24 from that at 140 cm⁻¹ (61% In, 22% Te and 15% Sb) and 0.24 from that at 135 cm⁻¹ (65% In and 28% Te). The lowest vibration that adds 0.1 or more is at 110 cm⁻¹ (44% Te, 24% In, 22% Sb and 10% Sn), and adds 0.11. The polar vibrations' mean frequency, weighted by what each adds and taken over inverse squares, is 144 cm⁻¹. That leaves out those under 56 cm⁻¹, which together add only 0.10.", "Optical vibrations at Γ, without the longitudinal shift, run from 46 to 193 cm⁻¹, and number 27. The lowest optical vibration's kinetic energy is 59% In, 21% Sb and 11% Sn, and the highest one's 47% In and 43% Sn. With the field that a long polar wave brings, the highest frequency in any direction is 196 cm⁻¹.", "Spin–orbit coupling closes the gap in r²SCAN+rVV10, so these values, which leave it out, may be far off."]}, "run_times": {"this_property": ["r²SCAN+rVV10 finite-difference Γ-point phonons with their ground state (10 atoms, 144 k-points): 6.5 min on 16 vCPUs (AMD EPYC).", "r²SCAN DFPT permittivity and Born charges with their ground state (10 atoms, 144 k-points, 504-point k-mesh for the density and further k-points of its own for the field's response): 22 s on one H100 GPU.", "Together these used 1.7 vCPU-hours and 22 s of an H100."]}}